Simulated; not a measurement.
{"formula": "La4IrAl", "space_group": "F-43m", "property": "orbital make-up of the electronic states", "method": {"name": "r²SCAN, with Löwdin's projections of the states", "program": "our DFT code", "known_error": "In our tests on 61 crystals, our DFT code and VASP agreed within 0.05 eV on a centre and 1 point on a share nine times in ten, but another choice of orbitals often changes a share by 10 to 60% of itself, and typically moves a centre by 0.1 eV, or by 0.3 for an early metal's d and 0.7 for a metal's p."}, "notes": ["Our DFT code projects the states on free atoms' orbitals, made orthogonal by Löwdin's method, and our own script averages over energy, so counts and shares are approximate.", "A shell's centre is the mean energy of the middle 80% of its filled states, over all its element's atoms, and its marks are the means around their 10% and 90% points. Its count includes its share of the bonds, so a formally empty shell has one too.", "Energies are from the Fermi level, and states are counted down to −12 eV, or −17 for La 5d and Al 3p. A shell may have gaps between its marks, so its centre is a mean and needn't be a level. Weight in a distant band can pull a mark far out, and the centre too.", "Densities of states are of both spins, and are converged to about 5%, except beside narrow peaks and in dips. Those at the Fermi level are averaged over about 0.1 eV, so beside a steep edge they take in its tail.", "The rest of the states lies in shells that aren't named, such as most elements' outer s, or in no orbital, as between the atoms. Most metals' empty p shells aren't projected on, so their neighbours' counts and shares take in part of that weight.", "The d shell of La is wide enough to take in part of the neighbours' states, so its weight in the filled states and at the Fermi level can be too high.", "The f shell of La is empty in the free atom, so its count is mixed in from other states, and its weight in the filled states and at the Fermi level depends much on the projection.", "These states are calculated without spin–orbit coupling, which would split Ir 5d."], "caution": "The crystal's structure or ground state is in some doubt; see the notes after the results.", "values": {"filled_shells": {"La 5d": {"electrons_per_atom": 2.2, "centre_eV": -1.64, "lower_mark_eV": -3.8, "upper_mark_eV": -0.3}, "La 4f": {"electrons_per_atom": 0.2, "centre_eV": -1.58, "lower_mark_eV": -3.2, "upper_mark_eV": -0.2}, "Ir 5d": {"electrons_per_atom": 7.9, "centre_eV": -2.83, "lower_mark_eV": -3.3, "upper_mark_eV": -2.1}, "Al 3p": {"electrons_per_atom": 2.1, "centre_eV": -1.95, "lower_mark_eV": -5.1, "upper_mark_eV": -0.5}}, "states_at_the_fermi_level_per_eV_per_atom": 0.98, "mean_states_per_eV_per_atom_in_ranges_from_the_fermi_level": {"−1.5 to 0 eV": 0.83, "−0.3 to 0 eV": 0.85, "0 to 0.3 eV": 1.08, "0 to 1.5 eV": 1.39}, "shares_at_the_fermi_level_percent": {"La 5d": 68, "La 4f": 7, "Al 3p": 7, "Ir 5d": 5, "the rest": 13}, "states_at_the_fermi_level_per_eV_per_atom_of_its_element": {"La 5d": 1.0, "La 4f": 0.11, "Ir 5d": 0.29, "Al 3p": 0.42}}, "structure": {"cell": {"a": 14.155}, "sites": [["La", "16e", 0.0988, 0.0988, 0.0988], ["La", "24f", 0.3117, 0, 0], ["La", "24g", 0.5545, 0.25, 0.25], ["Ir", "16e", 0.8901, 0.8901, 0.8901], ["Al", "16e", 0.3227, 0.3227, 0.3227]], "relaxed_in": "r²SCAN", "starting_structure": "a calculated one from the Alexandria database"}, "ground_state": {"method": "r²SCAN", "program": "our DFT code", "energy_above_hull_meV_per_atom": 4, "magnetic_order": "ferromagnetic", "kind_of_order_is_decided_in_this_method": false}, "notes_on_the_results": {"notes": ["Within 1.5 eV of the Fermi level the density of states, per eV and atom and averaged over about 0.1 eV, is highest (2.13) at the upper end of that range. Within 1.5 eV of the Fermi level it is lowest (0.62) at −0.35 eV.", "The remaining notes are on the crystal's structure and ground state.", "The magnetic order is undecided, since the lowest states are too close to rank with confidence. DFT often gives a metal weak moments that the real one lacks, so this one's may not be real."]}, "run_times": {"this_property": ["Our DFT code, r²SCAN single point with density of states (24 atoms, 5×5×5 k-mesh, 8×8×8 k-mesh for the density of states, spin-polarised): 5.2 min on 16 vCPUs (Intel Xeon)."]}}